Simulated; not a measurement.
{"title": "Dissociative adsorption, on bare β-Si₃N₄(0001): Zr(NMe₂)₄ dissociates at its bond to NMe₂", "sort": "dissociative adsorption", "process": "Steps of this sort occur in chemical vapour and atomic layer deposition. These molecules and this surface are one of many combinations that were calculated for comparison, and need not be a working process.", "equation": "Zr(NMe₂)₄ → Zr(NMe₂)₃* + NMe₂*", "notation": "A star marks what is bound to the surface. NMe₂ is dimethylamido.", "surface": "bare β-Si₃N₄(0001)", "molecules": ["Zr(NMe₂)₄, tetrakis(dimethylamido)zirconium (TDMAZ)"], "series": [{"series": "on several surfaces: Zr(NMe₂)₄ dissociates at its bond to NMe₂", "what_changes": "the surface", "here": "bare β-Si₃N₄(0001)"}, {"series": "on bare β-Si₃N₄(0001): M(NMe₂)₄ dissociates at its bond to NMe₂", "what_changes": "the central atom M", "here": "Zr"}, {"series": "on bare β-Si₃N₄(0001): ZrL₄ dissociates at its bond to L", "what_changes": "the ligand L", "here": "NMe₂"}, {"series": "on bare β-Si₃N₄(0001): a precursor of Zr dissociates at its bond to NMe₂", "what_changes": "the rest of the precursor", "here": "Zr(NMe₂)₄"}], "method": {"slab": "The slab was cut from the bulk crystal, with five atomic planes. Its lowest layers are held at the bulk's places, and their cut bonds are capped with H. Its top was annealed with the learned potential PET-MAD-S 1.6, and r²SCAN+rVV10 then chose among several forms. The cell has r²SCAN+rVV10's own lattice constants. This is the cleaved face, whose threefold Si and twofold N atoms have states in the gap. The crystal's own narrow channels run straight through the slab, to its held back. For this record DFT relaxed all but the 60 held atoms of the slab's 123 (Si₄₅N₆₀H₁₈), in a periodic cell of 13.16 by 13.16 Å at 120° (1.50 nm²) that is 25 Å high. Any DFT that went into making the slab beforehand, as for its lattice constants, was done in our DFT code, another plane-wave PAW code.", "dft": "Plane-wave PAW DFT in VASP 6.6.1, with a cutoff of 500 eV, the Γ point alone, Gaussian smearing of 0.01 eV and a dipole correction. Each gas is one molecule in a box, at the same cutoff. The PAW datasets are VASP's C_GW_new, H_GW, N_GW_new, Si and Zr_sv_GW, whose projectors are applied in real space on slabs. Structures were converged on r²SCAN+rVV10's own forces, to 0.03 eV/Å unless a doubt says otherwise, by our optimiser, in which a learned potential only chooses the next point. Each energy is then a single point from a fresh start, with its total moment held at a whole number. Where a closed shell on a slab had orbitals that polarise easily, or a narrow gap, a start with opposed moments was tried too, and a triplet if that won, if the gap was narrow or, in r²SCAN+rVV10, if one atom had filled and empty levels close together. A molecule with a small gap was tried at other total moments. Other methods began from r²SCAN+rVV10's moments, and on a slab kept an open shell's total. The lowest state is given, and that search can miss a lower one. The values in HSE06-D3(BJ), rev-vdW-DF2 and RPBE are such single points on r²SCAN+rVV10's structures, and not those methods' own minima or saddles. RPBE has no dispersion term, so can put a state that dispersion binds, as it does a large adsorbed molecule, far too high. Short launches in RPBE start each run, seed its spins, and print the charges of r²SCAN+rVV10's orbitals, which they then hold still. Their energies and forces, of which VASP can warn, aren't used.", "search": "Paths were searched with the potential PET-MAD (PET-MAD-S 1.6, learned from r²SCAN without spin), with D3(BJ) added. From 12 choices of reacting atoms it relaxed 224 poses with the bonds half made, tried to climb from 33 of them to saddles, and drove the bonds from 52 other starts, and found 12 paths, repeats included. The choices were of these sorts: with the molecule's Zr brought to an N atom bonded to two Si, and its N to a Si atom bonded to three N, across the bond between those; with the molecule's Zr brought to an N atom bonded to two Si, and its N to a Si atom bonded to three N; with the molecule's Zr brought to an N atom bonded to three Si, and its N to a Si atom bonded to three N, across the bond between those; with the molecule's Zr brought to an N atom bonded to three Si, and its N to a Si atom bonded to three N. A second learned potential made 181 further searches for saddles and relaxed 200 poses of the adsorbed gas. 6 of the lowest paths were then tried in DFT. The record gives one that runs downhill from the gas if there is one, and otherwise the lowest, preferring those without side reactions. Each saddle has a negative curvature in DFT, and was followed down on both sides. A lower path, or another reaction altogether, may exist. Any barrier between the gas and the path's start wasn't searched for in DFT.", "zero_point_terms": "They are harmonic, from the vibrations of 18 atoms at and around the reacting bonds, with all the others held. Each is for r²SCAN+rVV10's own states, and needn't suit a method whose value is between others. None is given for a value whose free molecule isn't wholly among those atoms. DFT's are from central differences of 0.03 Å, which soften the turning of an X–H, so that a free H₂'s or HF's reads up to about 200i cm⁻¹. "}, "known_errors": ["This sort of step missed our check against measurements. Against 2 measured activation energies of water's and methanol's sticking on Si(001), with zero-point terms added, r²SCAN+rVV10 was off by 0.45 eV on average (123% of their mean size), and too low in each. On the same structures the error was 0.27 eV (74%) in HSE06-D3(BJ), 0.33 eV (92%) in rev-vdW-DF2, 0.15 eV (40%) in RPBE. An apparent activation energy of sticking is only a rough measure of the saddle's energy from the gas. No precursor was checked. These checks, and any counts of repeated searches, are from calculations in our DFT code, another code. On our DFT code's structures for 81 cases, VASP's barriers and energies differed from that code's by a mean 0.016 eV in r²SCAN+rVV10 (1.4% of their mean size), by 0.009 eV or less in HSE06-D3(BJ) and RPBE (under 1%), and by 0.031 eV in rev-vdW-DF2 (3%). In the 38 quickest of 64 cases that were repeated whole, r²SCAN+rVV10's values differed by a median 0.013 eV (1%). But three of those searches ended with another path or site, and had values up to fourfold, or 1.5 eV, apart.", "In 97 random steps of this kind, searched with one potential, a second search with twice the tries found a path more than 0.1 eV lower, or one with no barrier, in 16, where barriers averaged 0.9 eV. Three slower ones hadn't ended, and neither search can find a mechanism that wasn't among its routes.", "In our DFT code, a finer k-mesh moved barriers and reaction energies by under 0.01 eV on average (under 1%), and by 0.17 eV at most.", "Energies are electronic ones, extrapolated to no smearing, with no zero-point, thermal or entropy terms and no spin–orbit coupling. They hold for this slab and coverage, and the slab's size wasn't varied for this case."], "doubts": ["Some of these results are doubtful; see the notes after them."], "reacting_bonds": {"site_and_mechanism": "with the molecule's Zr brought to an N atom bonded to two Si, and its N to a Si atom bonded to three N, across the bond between those", "bonds_to_form": ["Zr124–N101", "N126–Si89"], "bonds_to_break": ["Zr124–N126"], "bonds_free_to_break_or_stay": ["N101–Si89"]}, "outcome": "One saddle was found on the path.", "values": [{"quantity": "barrier", "definition": "The energy of the saddle less that of the path's start.", "eV": {"r²SCAN+rVV10": 0.16, "HSE06-D3(BJ)": 0.17, "rev-vdW-DF2": 0.17, "RPBE": 0.21}, "agreement": "The slab's 3 methods with dispersion span 0.01 eV, or 6% of r²SCAN+rVV10's value.", "zero_point_term_to_add_eV": {"r²SCAN+rVV10": -0.01}}, {"quantity": "saddle's energy from the gas", "definition": "The energy of the saddle less that of the reactants apart. It's negative where the saddle lies below the gas's level.", "eV": {"r²SCAN+rVV10": -6.54, "HSE06-D3(BJ)": -6.76, "rev-vdW-DF2": -5.84, "RPBE": -2.36}, "agreement": "The slab's 3 methods with dispersion agree on the sign, and span 0.92 eV, or 14% of r²SCAN+rVV10's value. RPBE, without dispersion, has the same sign as r²SCAN+rVV10."}, {"quantity": "reverse barrier, with further reactions", "definition": "The energy of the saddle less that of the path's end. It isn't that of the equation as written, since other bonds have changed too (in the path's end, Si65–Zr124, Si68–Zr124, N74–Zr124, Si93–N135 and N104–Zr124 formed, and Zr124–N135 parted).", "eV": {"r²SCAN+rVV10": 1.44, "HSE06-D3(BJ)": 1.55, "rev-vdW-DF2": 1.49, "RPBE": 1.53}, "agreement": "The slab's 3 methods with dispersion span 0.11 eV, or 8% of r²SCAN+rVV10's value.", "zero_point_term_to_add_eV": {"r²SCAN+rVV10": 0.03}}, {"quantity": "adsorption energy", "definition": "The energy of the path's start less that of the reactants apart. It's negative where the gas binds. In that state Si89–N126 formed already, though none of the step's bonds has parted. Only places near the reacting sites were searched.", "eV": {"r²SCAN+rVV10": -6.69, "HSE06-D3(BJ)": -6.92, "rev-vdW-DF2": -6.01, "RPBE": -2.58}, "agreement": "The slab's 3 methods with dispersion agree on the sign, and span 0.91 eV, or 14% of r²SCAN+rVV10's value. RPBE, without dispersion, has the same sign as r²SCAN+rVV10."}, {"quantity": "reaction energy, with further reactions", "definition": "The energy of the path's end less that of the reactants apart. It's negative where the step releases energy. The product is the minimum in which this path ends, and may not be the lowest. It isn't that of the equation as written, since other bonds have changed too (in the path's end, Si65–Zr124, Si68–Zr124, N74–Zr124, Si93–N135 and N104–Zr124 formed, and Zr124–N135 parted).", "eV": {"HSE06-D3(BJ)": -8.3, "rev-vdW-DF2": -7.33, "RPBE": -3.89}}, {"quantity": "reaction energy to the lowest product found", "definition": "The same equation's energy, to the lowest product of a separate search over sites and conformers, which a learned potential proposed and DFT relaxed. No path to that product was calculated. Its route or site, before it relaxed: with the molecule's Zr brought to an N atom bonded to two Si, and its N to a Si atom bonded to three N. In it Si92 is bonded to N105, N135, N77 and N95; N101 is bonded to Si89, Si65 and Zr124; N135 is bonded to C134, C136 and Si92.", "eV": null}], "notes": ["The first path began above the adsorbed complex, and had its top at -5.66 eV from the reactants apart in r²SCAN+rVV10. So the potential also drove the step's bonds from that complex, and DFT tried the lowest of those paths. This record gives the second path. The first's last energy is -6.31 eV.", "No rate is given, since the barrier or the vibrations that were calculated don't support one.", "HSE06-D3(BJ)'s exact exchange is on VASP's coarser grid (PRECFOCK = Fast). "], "states": {"about": "All of these are r²SCAN+rVV10's, unless a key names another method. An atom's number is its place in the cell, and a bonded neighbour is any atom within about 1.3 times the sum of the covalent radii, which at a saddle can be a mere contact. Energies count from the surface before the step, with any arriving gas far away. An imaginary wavenumber is from DFT's curvature along a direction that the optimiser's model gave, so its size is roughly a lower limit. A slab's gap and edges are those of the whole thin slab at its k-points, surface states and underside included, so they aren't the material's own. Where a molecule has no bound empty level, its LUMO is a state of its box. The dipole is the whole cell's, and is positive where its positive end is on top. Bader's charges are from VASP's smooth valence density, in basins that critic2 found, and in tests lay up to 0.23 e from those of our DFT code (about 6% of Si's, and 10% of H's). ", "in_order": [{"state": "the surface before the step", "is": "a minimum", "lengths_Å": {"N101–Si89": 1.6}, "bonded_neighbours_Å": {"Si89": "N101 1.60, N83 1.70, N95 1.74", "N101": "Si89 1.60, Si65 1.68"}, "bader_charges_e": {"Si89": 2.91, "N101": -2.15}, "gap_eV": {"r²SCAN+rVV10": 2.87, "HSE06-D3(BJ)": 3.77}, "band_edges_from_the_vacuum_eV": {"r²SCAN+rVV10": {"highest_filled": -6.21, "lowest_empty": -3.34}, "HSE06-D3(BJ)": {"highest_filled": -6.76, "lowest_empty": -2.99}}, "dipole_e_Å": -1.16}, {"state": "the arriving gas", "is": "a molecule of ZrC₈H₂₄N₄", "lengths_Å": {"Zr124–N126": 2.06}, "bonded_neighbours_Å": {"Zr124": "N144 2.06, N126 2.06, N153 2.06, N135 2.06", "N126": "C127 1.44, C125 1.45, Zr124 2.06"}, "bader_charges_e": {"Zr124": 2.34, "N126": -1.3}, "homo_lumo_gap_eV": {"r²SCAN+rVV10": 4.11, "HSE06-D3(BJ)": 4.74}}, {"state": "the path's start", "is": "a minimum", "energy_eV": -6.69, "lengths_Å": {"Zr124–N101": 2.04, "N126–Si89": 1.8, "Zr124–N126": 2.34, "N101–Si89": 1.71}, "bonded_neighbours_Å": {"Si89": "N83 1.70, N101 1.71, N95 1.74, N126 1.80, Zr124 2.86", "N101": "Si89 1.71, Si65 1.73, Zr124 2.04", "Zr124": "N101 2.04, N144 2.09, N126 2.34, N135 2.38, N153 2.42, C134 2.62, C127 2.70, C143 2.76, Si89 2.86", "N126": "C125 1.47, C127 1.48, Si89 1.80, Zr124 2.34"}, "bader_charges_e": {"Si89": 3.07, "N101": -2.09, "Zr124": 2.4, "N126": -1.5, "sum over the atoms from the gas": -0.18}, "gap_eV": {"r²SCAN+rVV10": 1.63, "HSE06-D3(BJ)": 2.57}, "dipole_e_Å": 0.71, "other_bonds_since_the_reactants": "Si86–N153, Si93–N135 and Zr124–C134 formed"}, {"state": "the saddle", "is": "a saddle", "energy_eV": -6.54, "lengths_Å": {"Zr124–N101": 2.0, "N126–Si89": 1.76, "Zr124–N126": 2.89, "N101–Si89": 1.71}, "angles_deg": {"N126–Zr124–N101": 61, "Si89–N101–Zr124": 111, "Zr124–N126–Si89": 78, "N101–Si89–N126": 97}, "bonded_neighbours_Å": {"Si89": "N101 1.71, N83 1.73, N95 1.75, N126 1.76", "N101": "Si89 1.71, Si65 1.72, Zr124 2.00", "Zr124": "N101 2.00, N144 2.04, N153 2.41, N135 2.43, C134 2.64, C143 2.71", "N126": "C127 1.47, C125 1.47, Si89 1.76"}, "bader_charges_e": {"Si89": 3.07, "N101": -2.05, "Zr124": 2.37, "N126": -1.5, "sum over the atoms from the gas": -0.23}, "gap_eV": {"r²SCAN+rVV10": 1.43, "HSE06-D3(BJ)": 2.34}, "dipole_e_Å": 0.58, "other_bonds_since_the_reactants": "Si86–N153, Si93–N135 and Zr124–C134 formed"}, {"state": "the path's end", "is": "a minimum", "lengths_Å": {"Zr124–N101": 2.14, "N126–Si89": 1.7, "Zr124–N126": 4.3, "N101–Si89": 1.74}, "bonded_neighbours_Å": {"Si89": "N126 1.70, N101 1.74, N95 1.77, N83 1.78", "N101": "Si65 1.72, Si89 1.74, Zr124 2.14", "Zr124": "N144 2.04, N101 2.14, N153 2.27, N104 2.30, N74 2.35, Si68 2.84, Si65 2.92", "N126": "C127 1.44, C125 1.45, Si89 1.70"}, "bader_charges_e": {"Si89": 3.08, "N101": -2.11, "Zr124": 2.4, "N126": -1.6, "sum over the atoms from the gas": -0.29}, "gap_eV": {"r²SCAN+rVV10": 1.78, "HSE06-D3(BJ)": 2.65}, "dipole_e_Å": -0.09, "other_bonds_since_the_reactants": "N74–Zr124, Si86–N153, Si93–N135 and N104–Zr124 formed, and Zr124–N135 parted"}]}, "structures": {"about": "Positions in Å of the reacting groups and the atoms that hold them, with the vacuum along +z. The slab is periodic in its plane, so two bonded atoms may be printed a cell apart. The minima and saddles are r²SCAN+rVV10's.", "the path's start": "Si65 5.06 9.16 11.57; Si68 2.67 7.41 11.61; N74 4.40 7.57 11.63; N83 4.39 12.45 11.54; Si86 1.42 9.83 13.05; Si89 3.90 11.63 12.95; Si93 7.72 9.08 13.07; N95 2.18 11.44 13.13; N101 4.57 10.06 12.96; N104 2.28 6.53 13.00; Zr124 4.47 9.67 14.96; C125 3.79 13.03 15.43; N126 4.45 11.99 14.62; C127 5.89 11.97 14.94; H128 4.24 14.00 15.19; H129 2.73 13.11 15.18; H130 3.90 12.82 16.49; H131 6.25 12.98 15.11; H132 6.49 11.54 14.13; H133 6.06 11.40 15.87; C134 6.19 7.71 15.20; N135 6.73 8.98 14.69; C136 7.70 9.45 15.72; H137 5.85 7.87 16.24; H138 6.91 6.89 15.24; H139 5.39 7.31 14.55; H140 8.51 8.72 15.83; H141 8.15 10.39 15.41; H142 7.19 9.56 16.68; C143 3.95 8.85 17.54; N144 4.55 10.06 17.01; C145 4.90 10.94 18.10; H146 3.62 8.16 16.74; H147 3.05 9.05 18.14; H148 4.65 8.27 18.17; H149 5.42 11.83 17.73; H150 5.56 10.44 18.82; H151 4.01 11.28 18.65; C152 1.48 8.03 15.28; N153 2.09 9.29 14.76; C154 1.53 10.35 15.68; H155 1.43 8.06 16.37; H156 0.45 7.93 14.89; H157 2.05 7.17 14.94; H158 1.97 11.32 15.49; H159 1.72 10.06 16.72; H160 0.44 10.42 15.53", "the saddle": "Si65 5.08 9.17 11.55; Si68 2.66 7.41 11.62; N74 4.40 7.59 11.69; N83 4.39 12.42 11.58; Si86 1.37 9.83 13.03; Si89 3.90 11.61 13.03; Si93 7.76 9.07 13.07; N95 2.16 11.42 13.14; N101 4.57 10.04 12.94; N104 2.30 6.53 13.02; Zr124 4.38 9.09 14.69; C125 3.72 13.03 15.43; N126 4.40 11.98 14.67; C127 5.82 11.99 15.05; H128 4.13 14.01 15.16; H129 2.65 13.06 15.22; H130 3.87 12.87 16.51; H131 6.18 13.01 15.13; H132 6.42 11.48 14.29; H133 5.96 11.49 16.01; C134 6.50 7.64 15.29; N135 6.80 8.94 14.69; C136 7.68 9.61 15.70; H137 6.25 7.79 16.35; H138 7.32 6.92 15.24; H139 5.71 7.08 14.73; H140 8.55 8.98 15.90; H141 8.04 10.56 15.31; H142 7.11 9.75 16.62; C143 3.86 8.11 17.16; N144 4.32 9.40 16.70; C145 4.36 10.34 17.79; H146 3.71 7.39 16.33; H147 2.88 8.17 17.67; H148 4.57 7.62 17.85; H149 4.74 11.31 17.46; H150 5.01 9.98 18.60; H151 3.36 10.50 18.23; C152 1.17 8.00 15.16; N153 1.97 9.18 14.69; C154 1.59 10.27 15.66; H155 0.92 8.13 16.21; H156 0.24 7.92 14.59; H157 1.73 7.08 15.02; H158 2.21 11.15 15.52; H159 1.74 9.90 16.67; H160 0.54 10.54 15.52", "the path's end": "Si65 5.12 9.23 11.60; Si68 2.62 7.43 11.50; N74 4.38 7.59 11.69; N83 4.43 12.33 11.64; Si86 1.34 9.84 13.01; Si89 3.91 11.51 13.13; Si93 7.84 9.13 13.17; N95 2.15 11.38 13.17; N101 4.46 9.86 13.05; N104 2.38 6.59 13.00; Zr124 3.93 7.99 13.96; C125 3.63 13.10 15.46; N126 4.38 12.21 14.60; C127 5.69 11.93 15.14; H128 4.00 14.13 15.39; H129 2.57 13.12 15.20; H130 3.73 12.76 16.50; H131 6.23 12.85 15.38; H132 6.28 11.37 14.42; H133 5.61 11.33 16.06; C134 7.29 7.76 15.58; N135 7.24 9.02 14.84; C136 7.93 9.99 15.71; H137 6.84 7.92 16.57; H138 8.33 7.42 15.75; H139 6.74 6.96 15.09; H140 8.93 9.62 15.97; H141 8.06 10.95 15.23; H142 7.37 10.10 16.64; C143 4.32 5.74 15.77; N144 4.18 7.18 15.82; C145 4.31 7.68 17.17; H146 4.31 5.39 14.72; H147 3.50 5.22 16.29; H148 5.28 5.41 16.19; H149 4.46 8.76 17.17; H150 5.17 7.22 17.68; H151 3.42 7.44 17.77; C152 0.87 8.06 15.03; N153 1.95 8.95 14.51; C154 2.32 9.86 15.62; H155 0.13 8.67 15.55; H156 0.35 7.55 14.22; H157 1.31 7.33 15.72; H158 3.29 10.35 15.45; H159 2.35 9.28 16.55; H160 1.58 10.66 15.74"}, "notes_on_the_results": {"doubts": ["By the path's end, Si65–Zr124, Si68–Zr124, N74–Zr124, Si93–N135 and N104–Zr124 formed, and Zr124–N135 parted too. The equation doesn't show that, and the energies include it."]}, "run_times": ["search for the step's paths with the learned potential PET-MAD and D3(BJ), 2 runs (160 atoms): 13,198 to 27,848 s each on 16 vCPUs (AMD EPYC).", "first guesses at the step's saddles with the learned potential PET-MAD and D3(BJ), 2 runs (160 atoms): 777 to 781 s each on 16 vCPUs (AMD EPYC).", "searches for saddles and their ends with a learned potential, and not DFT, 6 runs (160 atoms): 39 to 828 s each on one shared H100.", "turning groups about their bonds, with no energies, 2 runs: 3 s each on 4 vCPUs (AMD EPYC, Intel Xeon).", "relaxations with a learned potential, and not DFT, 3 runs (160 atoms): 60 to 110 s each on one shared H100.", "checks of the proposed structures with the learned potential PET-MAD and D3(BJ), 3 runs (160 atoms): 28 to 1,335 s each on 8 vCPUs (AMD EPYC, Intel Xeon).", "r²SCAN+rVV10 relaxation in VASP, with the learned potential PET-MAD choosing the steps, 11 runs (123 to 160 atoms): 368 to 1,382 s each on 32 vCPUs (AMD EPYC, Intel Xeon).", "r²SCAN+rVV10 single point in VASP, after a rough start in RPBE, 20 runs (123 to 160 atoms): 283 to 1,509 s each on 32 vCPUs (AMD EPYC, Intel Xeon).", "r²SCAN+rVV10 relaxation of a molecule in VASP, with the learned potential PET-MAD choosing the steps, 3 runs (37 atoms): 1,637 to 2,832 s each on 8 vCPUs (AMD EPYC, Intel Xeon).", "r²SCAN+rVV10 single point of a molecule in VASP, after a rough start in RPBE (37 atoms): 301 s on 8 vCPUs (Intel Xeon).", "r²SCAN+rVV10 search for saddles and their ends in VASP, with the learned potential PET-MAD choosing the steps, 3 runs (160 atoms): 3,279 to 16,694 s each on 32 vCPUs (AMD EPYC, Intel Xeon).", "search for the lowest product with the learned potential PET-MAD and D3(BJ) (160 atoms): 943 s on 16 vCPUs (AMD EPYC).", "rev-vdW-DF2 single point in VASP, after a rough start in RPBE, 10 runs (123 to 160 atoms): 155 to 1,007 s each on 16 vCPUs (AMD EPYC, Intel Xeon).", "RPBE single point in VASP, after a rough start in RPBE, 10 runs (123 to 160 atoms): 122 to 907 s each on 16 vCPUs (AMD EPYC, Intel Xeon).", "HSE06-D3(BJ) single point in VASP, after a rough start in RPBE, 10 runs (123 to 160 atoms): 502 to 3,800 s each on 32 vCPUs (AMD EPYC, Intel Xeon).", "rev-vdW-DF2 single point of a molecule in VASP, after a rough start in RPBE (37 atoms): 6,648 s on 8 vCPUs (AMD EPYC).", "RPBE single point of a molecule in VASP, after a rough start in RPBE (37 atoms): 1,437 s on 8 vCPUs (AMD EPYC).", "HSE06-D3(BJ) single point of a molecule in VASP, after a rough start in RPBE (37 atoms): 253 s on 8 vCPUs (AMD EPYC).", "r²SCAN+rVV10 force constants by finite differences in VASP, 10 runs (123 to 160 atoms): 3,670 to 40,574 s each on 32 vCPUs (AMD EPYC).", "r²SCAN+rVV10 force constants by finite differences in VASP, 2 runs (37 atoms): 10,023 to 15,279 s each on 8 vCPUs (AMD EPYC).", "search for paths from the adsorbed complex with the learned potential PET-MAD and D3(BJ) (160 atoms): 3,310 s on 8 vCPUs (AMD EPYC).", "r²SCAN+rVV10 search for a saddle in VASP, with the learned potential PET-MAD choosing the steps (160 atoms): 2,101 s on 32 vCPUs (Intel Xeon)."]}